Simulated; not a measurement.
{"formula": "ThHTeBr", "space_group": "R3m", "property": "orbital make-up of the electronic states", "method": {"name": "r²SCAN+rVV10, with Löwdin's projections of the states", "program": "our DFT code", "known_error": "In our tests on 61 crystals, our DFT code and VASP agreed within 0.05 eV on a centre and 1 point on a share nine times in ten, but another choice of orbitals often changes a share by 10 to 60% of itself, and typically moves a centre by 0.1 eV, or by 0.3 for an early metal's d and 0.7 for a metal's p."}, "notes": ["Our DFT code projects the states on free atoms' orbitals, made orthogonal by Löwdin's method, and our own script averages over energy, so counts and shares are approximate.", "A shell's centre is the mean energy of the middle 80% of its filled states, over all its element's atoms, and its marks are the means around their 10% and 90% points. Its count includes its share of the bonds, so a formally empty shell has one too.", "Energies are from the valence-band top, and states are counted down to −12 eV, or −17 for Th 6d, Te 5s, Te 5p and Br 4p. A shell may have gaps between its marks, so its centre is a mean and needn't be a level. Weight in a distant band can pull a mark far out, and the centre too.", "The shares of the highest filled and the lowest empty state are means over any states that are degenerate with them. Those within 0.3 eV can differ, since a flatter band nearby can outweigh that state.", "In reality the 5f states of Th are much changed by spin–orbit coupling and by correlation, which are left out, so their figures are only a rough guide.", "The rest of the states lies in shells that aren't named, such as most elements' outer s, or in no orbital, as between the atoms. Most metals' empty p shells aren't projected on, so their neighbours' counts and shares take in part of that weight.", "The d shell of Th is wide enough to take in part of the neighbours' states, so its weight in the filled states can be too high.", "The f shell of Th is empty in the free atom, so its count is mixed in from other states, and its weight in the filled states depends much on the projection.", "r²SCAN puts the empty f levels of Th too low, so their share of the lowest empty states can be too high.", "These states are calculated without spin–orbit coupling, which would split Br 4p, Te 5p, Th 5f and Th 6d.", "The remaining notes are on the crystal's structure and ground state.", "The gap in r²SCAN+rVV10 is typically 20 to 30% too narrow, by our tests.", "With spin–orbit coupling a gap in r²SCAN+rVV10 is usually too narrow, so it needn't be nearer the real one than the gap without."], "structure": {"cell": {"a": 4.112, "c": 21.594}, "sites": [["Th", "3a", 0, 0, 0], ["H", "3a", 0, 0, 0.3292], ["Te", "3a", 0, 0, 0.7598], ["Br", "3a", 0, 0, 0.5755]], "relaxed_in": "r²SCAN+rVV10", "starting_structure": "a calculated one from the Alexandria database"}, "values": {"filled_shells": {"Th 6d": {"electrons_per_atom": 2.5, "centre_eV": null, "lower_mark_eV": null, "upper_mark_eV": -0.5}, "Th 5f": {"electrons_per_atom": 0.6, "centre_eV": -1.61, "lower_mark_eV": -4.1, "upper_mark_eV": -0.3}, "H 1s": {"electrons_per_atom": 1.1, "centre_eV": -3.54, "lower_mark_eV": -4.9, "upper_mark_eV": -1.7}, "Te 5s": {"electrons_per_atom": 1.7, "centre_eV": -9.58, "lower_mark_eV": -9.9, "upper_mark_eV": -7.6}, "Te 5p": {"electrons_per_atom": 4.3, "centre_eV": -1.05, "lower_mark_eV": -2.4, "upper_mark_eV": -0.3}, "Br 4p": {"electrons_per_atom": 5.2, "centre_eV": -3.69, "lower_mark_eV": -4.7, "upper_mark_eV": -2.6}}, "shares_within_0.3_eV_of_the_valence_band_top_percent": {"Te 5p": 68, "Th 5f": 13, "Th 6d": 11, "H 1s": 4, "Br 4p": 1, "Te 5s": 1, "the rest": 3}, "shares_within_0.3_eV_of_the_conduction_band_bottom_percent": {"Th 5f": 61, "Th 6d": 27, "Te 5p": 4, "Br 4p": 2, "H 1s": 1, "the rest": 5}, "shares_of_the_highest_filled_state_percent": {"Te 5p": 70, "Th 5f": 15, "Th 6d": 7, "H 1s": 4, "Br 4p": 2, "Te 5s": 1, "the rest": 2}, "shares_of_the_lowest_empty_state_percent": {"Th 5f": 68, "Th 6d": 26, "the rest": 6}}, "ground_state": {"method": "r²SCAN+rVV10", "program": "our DFT code", "energy_above_hull_meV_per_atom": 0, "magnetic_order": "none"}, "notes_on_the_results": {"notes": ["Part of Th 6d lies far down, among the s bands, which pull its lower mark down to −8.1 eV, and can pull its centre too, which comes out at −2.96 eV, so neither is given as a value."]}, "run_times": {"this_property": ["Our DFT code, r²SCAN+rVV10 single point with density of states (4 atoms, 7×7×7 k-mesh, 16×16×16 k-mesh for the density of states): 8 s on 16 vCPUs (AMD EPYC)."]}}